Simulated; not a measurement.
{"formula": "AgTcO4Br", "space_group": "C2/m", "property": "effective masses", "method": {"name": "r²SCAN without spin–orbit coupling or phonons, as the bare bands' conductivity masses, averaged over each edge's carriers at 300 K", "program": "The DFT code and BoltzTraP2 26.3.1"}, "notes": ["A carrier's mass is the harmonic mean over directions.", "The distance to the next band is the least at one k-point, among the states within 0.1 eV of the edge.", "Coordinates of k are in the reciprocal axes of the conventional cell.", "The remaining notes are on the crystal's structure and ground state.", "r²SCAN puts Cu's and Ag's filled d levels too high, so such a compound's gap is typically 0.8 to 1.5 eV too narrow, and can close."], "caution": "Some of these results are doubtful; see the notes after them.", "values": {"electron_mass_mₑ": 2.3, "electron_masses_by_direction_mₑ": {"along c": 1.3, "along b": 2.0, "normal to the bc plane": 27}, "electron_density_of_states_mass_mₑ": 4.7, "effective_density_of_conduction_states_at_300_K_per_cm3": 2.6e+20, "conduction_bottom_at": "zone-boundary point k = (0.5, 0.5, −0.5)", "distance_to_the_next_conduction_band_eV": 1.61, "hole_mass_mₑ": 2.3, "hole_masses_by_direction_mₑ": {"at 14° from the normal to the ab plane": 1.2, "along b": 2.6, "at 14° from a": 10}, "hole_density_of_states_mass_mₑ": 4.2, "effective_density_of_valence_states_at_300_K_per_cm3": 2.1e+20, "valence_top_at": "near k = (0.62, 0, 0.31)", "distance_to_the_next_valence_band_eV": 0.3}, "structure": {"cell": {"a": 12.577, "b": 7.134, "c": 6.068, "beta": 103.74}, "sites": [["Ag", "4i", 0.1692, 0, 0.1234], ["Tc", "4i", 0.3644, 0, 0.7395], ["O", "4i", 0.2925, 0, 0.4616], ["O", "4i", 0.4993, 0, 0.7485], ["O", "8j", 0.17, 0.3028, 0.1257], ["Br", "4i", 0.0463, 0, 0.7131]], "relaxed_in": "r²SCAN", "starting_structure": "a calculated one from the Alexandria database"}, "ground_state": {"method": "r²SCAN", "program": "dft", "energy_above_hull_meV_per_atom": 38, "magnetic_order": "none"}, "notes_on_the_results": {"notes": ["The gap of these bands, 0.84 eV, is well under HSE06's with spin–orbit coupling, 1.42, so their edges may be other states than the real ones, or have other shapes."], "on_the_method": {"known_error": "These bands' gap is far from HSE06's, which our tests don't cover, and a light band's mass can then be off by a factor of two or more."}}, "run_times": {"this_property": ["r²SCAN single point with band energies, 5 runs (14 atoms, 96 k-points): from 12 s (bands at 67 k-points) to 23 s (bands at 268 k-points) on 16 vCPUs (Intel Xeon), summing to 89 s.", "r²SCAN single point with band energies (14 atoms, 96 k-points, bands at 2 k-points): 13 s on 4 vCPUs (Intel Xeon).", "BoltzTraP2, band interpolation and Boltzmann transport (14 atoms, 4 bands, 575 irreducible k-points): 6 s on 4 vCPUs (AMD EPYC).", "Together these used 25 vCPU-minutes."]}}